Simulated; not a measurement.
{"formula": "Cs2ThUS6", "space_group": "Fm-3m", "property": "effective masses", "method": {"name": "r²SCAN+rVV10 without spin–orbit coupling or phonons, as the bare bands' conductivity masses, averaged over each edge's carriers at 300 K", "program": "The DFT code and BoltzTraP2 26.3.1"}, "notes": ["The distance to the next band is the least at one k-point, among the states within 0.1 eV of the edge.", "A density-of-states mass gives the effective density of states at 300 K, and can lie under the conductivity mass where a band isn't parabolic.", "Values are capped at 50 mₑ. A heavier mass is only rough, and the interpolation's noise can make it far too light.", "In reality an actinide's 5f bands are much changed by spin–orbit coupling and by correlation, which are left out, so the figures for any edge that is made of them are only a rough guide.", "The remaining notes are on the crystal's structure and ground state.", "With spin–orbit coupling a gap in r²SCAN+rVV10 is usually too narrow, so it needn't be nearer the real one than the gap without."], "caution": "Some of these results are doubtful; see the notes after them.", "structure": {"cell": {"a": 10.601}, "sites": [["Cs", "8c", 0.25, 0.25, 0.25], ["Th", "4a", 0, 0, 0], ["U", "4b", 0.5, 0.5, 0.5], ["S", "24e", 0.2598, 0, 0]], "relaxed_in": "r²SCAN+rVV10", "starting_structure": "a calculated one from the Alexandria database"}, "values": {"electron_mass_mₑ": "over 50", "electron_density_of_states_mass_mₑ": 34, "effective_density_of_conduction_states_at_300_K_per_cm3": 5e+21, "conduction_bottom_at": "Γ", "distance_to_the_next_conduction_band_eV": 0.13, "hole_mass_mₑ": 0.74, "hole_density_of_states_mass_mₑ": 3.6, "effective_density_of_valence_states_at_300_K_per_cm3": 1.7e+20, "valence_top_at": "Γ", "distance_to_the_next_valence_band_eV": 0.0}, "ground_state": {"method": "r²SCAN+rVV10", "program": "dft", "energy_above_hull_meV_per_atom": 33, "magnetic_order": "none"}, "notes_on_the_results": {"notes": ["Electrons, whose edge lies at Γ: 1300 mₑ in all directions. Their density-of-states mass, with all bands and valleys, is 34.1 mₑ. At the edge's own wavevector, the next band lies 0.38 eV higher. Among the states within 0.1 eV of the edge, that vertical distance falls to about 0.13 eV.", "Three bands meet at the valence top, to within 5 meV.", "HSE06 puts the conduction bottom at L, so the electrons' masses may differ from these.", "With spin–orbit coupling the conduction bottom is at L, so the electrons' masses may differ from these.", "The gap of these bands, 0.74 eV, is well under HSE06's with spin–orbit coupling, 1.31, so their edges may be other states than the real ones, or have other shapes.", "The remaining notes are on the crystal's structure and ground state.", "At its size, the gap in r²SCAN+rVV10 is typically 20 to 40% too narrow, by our tests, and can be under half the real one."], "on_the_method": {"known_error": "We have no test on bands as narrow as its electrons', whose masses depend strongly on the functional, and whose real carriers often hop as small polarons."}}, "run_times": {"this_property": ["r²SCAN+rVV10 single point with band energies, 2 runs (10 atoms, 5×5×5 k-mesh): 5 s (bands at 16 k-points) and 5 s (bands at 1 k-point) on 4 vCPUs (AMD EPYC).", "r²SCAN+rVV10 single point with band energies, 5 runs (10 atoms, 5×5×5 k-mesh): from 6 s (bands at 52 k-points) to 14 s (bands at 320 k-points) on 16 vCPUs, summing to 59 s.", "BoltzTraP2, band interpolation and Boltzmann transport (10 atoms, 7 bands, 278 irreducible k-points): 7 s on 4 vCPUs (AMD EPYC).", "Together these used 17 vCPU-minutes."]}}